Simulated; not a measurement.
{"formula": "Mn3O(PO4)3", "space_group": "P2_1/m", "property": "surface energy and work function", "of": {"face": "(1 0 0)", "termination": "O, with MnO2 at 0.93 Å beneath it as cut"}, "method": {"name": "r²SCAN on a slab", "program": "dft", "known_error": "In our r²SCAN tests on four faces of Fe and Ni, work functions were 0.25 to 1.0 eV too low, and Fe's mean surface energy matched measurement; other magnets' are untested."}, "notes": ["The slab was started in the crystal's magnetic order, and no other was tried at the face.", "The surface stress is rough: in our test on one face of a metal, it went from 0.8 to 1.9 N/m with the mesh and the thickness.", "The moments are sizes, for each element's outermost atoms, however deep those lie. Each is within a sphere whose radius is about 0.4 of its atom's shortest bond, so a change in that bond at the face changes the value by that alone.", "The cut isn't flat, but goes round some atoms.", "The cut breaks 6.4 Mn–O (1.90 to 2.01 Å) bonds per nm², for the two new faces together.", "The slab's atoms weren't shaken in DFT, so any distortion that orders the orbitals at the face may have been missed. In our tests with a U on six faces whose ions have a choice of orbitals, shaking lowered two surface energies, by 12 and 23%.", "The slab is bare and stoichiometric. A learned potential (PET-OMat) chose its cut and starting positions, from which r²SCAN relaxed it. A reconstruction may have been missed, and no other thickness was tried.", "The remaining notes are on the crystal's structure and ground state.", "Without a U, r²SCAN can turn an insulating oxide or halide with moments into a metal.", "r²SCAN can give a metal moments that are too large, or that the real one lacks, and can choose the wrong order."], "caution": "Some of these results are doubtful; see the notes after them.", "structure": {"cell": {"a": 7.274, "b": 6.099, "c": 10.289, "beta": 100.17}, "sites": [["Mn", "2a", 0, 0, 0], ["Mn", "2e", 0.2362, 0.25, 0.5507], ["Mn", "2e", 0.6274, 0.25, 0.8073], ["P", "2e", 0.2704, 0.25, 0.2284], ["P", "2e", 0.3034, 0.25, 0.883], ["P", "2e", 0.7846, 0.25, 0.5284], ["O", "2e", 0.0836, 0.25, 0.1171], ["O", "2e", 0.2092, 0.25, 0.3605], ["O", "2e", 0.3508, 0.25, 0.7407], ["O", "2e", 0.507, 0.25, 0.957], ["O", "2e", 0.655, 0.25, 0.6321], ["O", "2e", 0.8721, 0.25, 0.9037], ["O", "2e", 0.9871, 0.25, 0.5972], ["O", "4f", 0.1955, 0.0436, 0.9084], ["O", "4f", 0.2674, 0.5507, 0.5618], ["O", "4f", 0.3798, 0.0526, 0.1958]], "relaxed_in": "r²SCAN", "starting_structure": "a calculated one from the Materials Project", "slab": {"atoms": 152, "thickness_A": 14.3, "surface_cell": {"a": 6.1, "b": 20.58, "gamma": 90.0}}}, "values": {"surface_energy_J_per_m2": 0.5, "work_function_eV": null, "tensile_surface_stress_averaged_over_directions_N_per_m": 0.8, "outer_atoms_move_out_from_slab_middle_A": {"O": -0.02}, "moment_within_spheres_of_topmost_atoms_μB": {"Mn": 3.09}, "their_moment_within_spheres_in_the_crystal_μB": {"Mn": 2.5}}, "ground_state": {"method": "r²SCAN", "program": "dft", "energy_above_hull_meV_per_atom": 57, "magnetic_order": "antiferromagnetic", "kind_of_order_is_decided_in_this_method": false}, "notes_on_the_results": {"notes": ["The crystal has next to no gap, but the slab has one of 0.40 eV, and its Fermi level is taken at the middle of that. So its levels are unreliable, and aren't given as values.", "In r²SCAN+U (U = 1.7 eV on Mn) the crystal is a metal. Here it's relaxed and cut without the U, which our slabs keep only for closed shells, or for magnets with a clear gap. The slab's d or f electrons may still have settled in other orbitals than the crystal's, which isn't checked directly.", "The remaining notes are on the crystal's structure and ground state.", "The magnetic order is undecided, since the lowest states are too close to rank with confidence."]}, "run_times": {"this_property": ["The learned potential PET-OMat, first guess at the structure, which DFT may not use (76 atoms): 22 s on 4 vCPUs (AMD EPYC).", "The learned potential PET-OMat, screening and relaxations of candidate slabs, 5 runs: from 11 s (at most 96 atoms) to 25 min (at most 192 atoms, 6 faces) on 16 vCPUs, summing to 41 min.", "r²SCAN relaxation in a fixed cell, 4 runs (spin-polarised, cell with vacuum): from 6.7 min (76 atoms, 30 k-points, 8 steps) to 42 min (152 atoms, 12 k-points, 9 steps) on 16 vCPUs (Intel Xeon), summing to 87 min.", "r²SCAN single point, 7 runs (spin-polarised): from 3.0 min (76 atoms, 270 k-points) to 24 min (152 atoms, 27 k-points, cell with vacuum) on 16 vCPUs, summing to 60 min.", "r²SCAN single point with band energies (152 atoms, 27 k-points, bands at 10 k-points, spin-polarised, cell with vacuum): 15 min on 16 vCPUs (Intel Xeon).", "Together these used 54 vCPU-hours.", "These runs were for 4 cuts of its faces together."]}}